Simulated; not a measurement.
{"formula": "CaMgPtSn", "space_group": "Cmc2_1", "property": "optical response and colour of a metal", "method": {"name": "r²SCAN", "program": "dft", "known_error": "In our tests on 21 metals, its reflectance near 633 nm missed the measured one by 4 percentage points in the median, but by 19 to 28 in copper, TiN and AuAl₂, and in an earlier test by 38 in VN."}, "notes": ["The spectrum is that of independent particles, without local fields or spin–orbit coupling. The free electrons' damping isn't calculated, but taken as 0.1 eV. The transitions between bands are smeared by 0.1 eV, and their lifetimes, which would smooth peaks and dips, are left out.", "A reflectance is a flat surface's at normal incidence, and the colour is that of its mirror reflection in daylight. They and ε are means over polarisations. The film is free-standing and has that mean ε, and the sunlight is AM1.5G. The sphere is far smaller than the wavelength, and a value for a range is a mean over photon energy. The dip is the lowest clear local minimum from 390 to 750 nm, and its place is only rough.", "The lowest plasmon is taken as the first energy at which ε₁ rises through zero with an ε₂ under 2, or under 5 if that zero is sharp. The strongest peak of energy loss can lie far higher. Over 8 eV ε₁ often grazes zero, so the plasmon can be many eV wide, and another zero could have counted. Its energy hasn't been tested against measurement."], "values": {"unscreened_plasma_energy_of_free_electrons_eV": 3.83, "least_unscreened_plasma_energy_over_polarisations_eV": 3.36, "polarisation_of_plasmon_and_onset": "along c", "lowest_plasmon_eV": 12.44, "interband_onset_eV": null, "reflectance_percent": {"450 nm": 47, "550 nm": 46, "633 nm": 48, "650 nm": 48}, "permittivity_at_633_nm": {"ε1": 0.47, "ε2": 14}, "dip_in_reflectance": {"wavelength_nm": 520, "reflectance_percent": 43}, "interband_ε2": {"0.5 eV": 27, "0.75 eV": 28, "1 eV": 28, "1.25 eV": 28, "1.5 eV": 19, "2 eV": 13, "3 eV": 14, "5 eV": 4.5}, "colour_CIELAB": {"L*": 73, "a*": 3, "b*": -1, "C*": 3}, "sunlight_absorbed_by_an_opaque_piece_percent": 46, "daylight_through_a_10_nm_film_percent": 33, "width_of_hyperbolic_range_eV": 0.0, "absorption_of_a_small_sphere_in_water_um2_per_um3": {"400 to 700 nm": 17, "700 to 1350 nm": 6.6}, "mean_interband_ε2_from_800_to_2500_nm": 27}, "structure": {"cell": {"a": 4.422, "b": 10.315, "c": 7.779}, "sites": [["Ca", "4a", 0, 0.0629, 0], ["Mg", "4a", 0, 0.3412, 0.1944], ["Pt", "4a", 0, 0.2212, 0.5044], ["Sn", "4a", 0, 0.3571, 0.8038]], "relaxed_in": "r²SCAN", "starting_structure": "a calculated one from the Open Quantum Materials Database"}, "ground_state": {"method": "r²SCAN", "program": "dft", "energy_above_hull_meV_per_atom": 0, "magnetic_order": "none"}, "notes_on_the_results": {"notes": ["The free electrons' plasma energy is 3.83 eV (4.0 along a, 3.4 along b and 4.1 along c). The plasmon is given for light polarised along c, where the crystal conducts best. That polarisation's ε₁ first rises through zero at 2.42 eV, but with an ε₂ of 12 that is too damped to count as a plasmon. The lowest zero that is sharp, or has little loss, is the plasmon at 12.44 eV.", "Up to 8 eV, the mean ε₂ of the transitions between bands has a local peak of 5.5 at 5.8 eV. For light polarised along c, the ε₂ of the transitions between bands is already over 1 at 0.3 eV, the lowest energy that is looked at, so no onset is given. A clear window, in which it stays under 1 just above the plasmon, is looked for only where the plasmon lies under 5 eV.", "At 633 nm, by axis, ε is 1.2 + 12i along a, 3.8 + 16i along b and −3.6 + 13i along c. Depending on the polarisation, it reflects 43% along a, 46% along b and 53% along c, a contrast of 10 points.", "The absorption of a small sphere of it in water has no strong, clear peak between 0.5 and 5 eV, but rises to 93 μm² per μm³ by 5 eV. The sphere's plasmon needs ε₁ near −3.5 and a small ε₂.", "From 1.31 eV to 2.41 eV, ε₁ is negative for one polarisation and positive for another, and that is the widest of several such stretches. But to count as hyperbolic it has to be larger in size than ε₂ in both, and no such range is 0.05 eV wide. Within that stretch it comes nearest at 1.72 eV, where ε is −3.5 + 13i along a, 5.3 + 14i along b and −7.8 + 15i along c."]}, "run_times": {"this_property": ["r²SCAN single point with independent-particle optics (8 atoms, 400 k-points, 71 empty bands): 24 min on 4 vCPUs (AMD EPYC)."]}}